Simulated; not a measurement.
{"material": "amorphous SiO₂/largely crystalline HfO₂ with an oxide layer of 50% Tb and 50% W", "family": "dipole layers between amorphous silica and largely crystalline hafnia", "design": {"dopant": "W", "codopant": "Tb", "share": 50}, "added_cations_1e14_per_cm2": {"Tb": 3.63, "W": 3.63}, "method": "Learned potentials made this structure. NEP89 quenched the two films, and PET-MAD relaxed them, and then, with every mass set to 25 u, melted the middle of the stack at 5000 K, held it at 3200 K for 4.5 ps, cooled it to 1400 K in 9 ps and then to 100 K, and relaxed it. r²SCAN in our DFT code at 500 eV (PAW, Γ point, dipole correction) then relaxed it for up to 12 steps, towards 0.12 eV/Å. Atoms tagged 0 stayed where the potentials put them, and those tagged 2 moved as one body. The undoped stacks' and crystalline oxides' values were calculated beforehand in our DFT code, with the same PAW files. A threshold shift is the vacuum step of a blank, which is the same stack with a layer of HfO₂, less this stack's. The learned potential is poor for open 4f shells, so it melted Y in place of Tb, and only the DFT relaxation tells the two apart. There Tb is trivalent, with its 4f electrons held in the core, so their levels are left out of the gap.", "check_against_measurements": "This method missed its check: for six elements, differences between mean shifts were 0.32 V off, where 0.25 was allowed and predicting no change gives 0.44. That supports a large change's direction, and not its size. The other quantities are unchecked. No measured shift was compared for Tb. No measured shift was compared for W.", "limits": "There is no silicon channel, gate metal or fixed charge, and the layer was put at the interface by hand. The potentials have no explicit long-range electrostatics. PET-MAD's energies favour large dipoles more than r²SCAN's do, so it probably exaggerates differences between layers. The slab's free faces can set its gap. The melt's height is fixed by an assumed volume for each oxide, which the added thickness mostly repeats.", "note": "This is one small glass. Its step scatters from glass to glass by 0.6 to 1.2 V, depending on the layer, so only the mean of many is a prediction. A state's shares are as our DFT code divides it among the atoms, and another division would give other shares.", "caution": "Some of these results are doubtful; see the notes after them.", "zero_of_the_shifts": "The blank only adds HfO₂ to HfO₂, which should shift nothing, yet its vacuum step lies 0.26 ± 0.05 V from that of the stack with no layer, for an unknown cause. So the zero of these shifts is unsure by about that much, and those from the blank were mostly more negative than the measured ones. This layer's mean shift is negative from the blank and positive from the stack with no layer, so the calculation doesn't show which way it moves a threshold.", "threshold_shift_of_all_cells_V": {"mean": -0.208, "standard_error": 0.063, "cells": 125, "mean_from_the_stack_with_no_layer": 0.048}, "r2SCAN": {"vacuum_step_hafnia_less_silica_eV": -2.113, "slab_gap_eV": 2.911, "highest_filled_state_shares": {"O": 0.95, "Si": 0.03, "Hf": 0.0, "Tb": 0.02, "W": 0.0}, "lowest_empty_state_shares": {"O": 0.37, "Si": 0.0, "Hf": 0.07, "Tb": 0.01, "W": 0.55}, "threshold_shift_V": 0.433, "largest_force_left_eV_per_angstrom": 0.115, "dopants": {"Tb": {"effective_coordination_number": 5.77, "oxygen_bond_angstrom": 2.319, "share_of_its_oxygens_on_Si": 0.35, "share_of_its_oxygens_on_Hf": 0.5}, "W": {"effective_coordination_number": 4.43, "oxygen_bond_angstrom": 1.824, "share_of_its_oxygens_on_Si": 0.22, "share_of_its_oxygens_on_Hf": 0.56}}, "Si_O_Si_bridges": 41, "oxygens_on_one_Si": 14, "O_O_bonds": 0}, "structure_from_the_learned_potentials": {"cell_angstrom": [10.5, 10.5, 30.0], "elements": "O O Si O O Si O Si Si O O O Si O O O O O O O O O O Si O O O O O Si Si O Si Si O O O O Si O O O O Si Si O Si Si Si O O Si Si O Si O O O Si O O O Si O Si O O Si O O O Si O O Hf O O O Hf O Hf O O O O O O Hf O O Hf O O O O O Hf O Hf O Hf O Hf O Hf Hf O Hf Hf Hf O Hf O O Hf O O Hf O Hf O Hf O O O O O O O O Hf Hf O Hf O O O O Hf O Hf O O O O O O O O O Tb Tb O O W W W Tb O O O O O Tb W O O O O O", "tags": "10111001000001111011110001100110010111100010001010000010110100100001101012122121121112211211112112221122221222212121212211221221111211122221121211111111111111111111111111", "positions_angstrom": [[6.993, 8.129, 11.411], [4.267, 9.809, 8.723], [1.279, 9.497, 14.148], [9.456, 4.144, 13.577], [0.097, 2.309, 12.225], [1.011, 0.326, 6.676], [6.202, 9.382, 6.803], [6.319, 1.165, 12.725], [4.406, 6.244, 7.145], [1.91, 1.123, 5.575], [3.037, 5.492, 7.536], [6.726, 3.792, 5.115], [10.164, 8.204, 6.563], [1.163, 6.382, 9.826], [7.351, 1.901, 13.723], [1.835, 9.298, 12.573], [8.206, 3.313, 11.495], [7.624, 4.59, 7.533], [2.398, 8.705, 10.095], [6.376, 10.078, 13.074], [2.705, 2.973, 14.138], [2.184, 0.694, 10.314], [8.337, 10.475, 7.793], [10.288, 6.881, 9.105], [7.386, 8.302, 8.842], [1.772, 3.88, 9.226], [9.082, 9.729, 10.697], [5.408, 3.419, 7.397], [9.9, 5.67, 8.099], [2.912, 8.515, 11.601], [5.878, 8.699, 12.416], [10.489, 1.35, 7.382], [3.357, 1.663, 6.101], [1.263, 4.86, 10.377], [8.288, 2.269, 6.462], [10.283, 4.59, 10.941], [5.311, 3.731, 14.896], [0.665, 4.664, 16.089], [8.182, 8.444, 10.309], [9.252, 4.658, 5.611], [2.946, 2.609, 7.382], [0.332, 9.541, 5.95], [2.244, 4.591, 11.634], [2.288, 4.052, 7.711], [7.985, 3.82, 6.143], [8.599, 2.178, 9.097], [7.49, 2.532, 10.302], [4.647, 9.438, 7.182], [2.731, 10.108, 9.276], [0.233, 6.815, 5.928], [1.908, 10.267, 7.9], [6.268, 4.406, 8.386], [8.918, 1.454, 7.7], [4.84, 5.424, 5.779], [4.199, 2.525, 14.401], [10.433, 8.205, 8.177], [2.857, 7.013, 12.08], [6.421, 3.632, 9.767], [7.622, 9.087, 7.457], [9.185, 7.15, 10.252], [4.16, 0.255, 6.329], [5.475, 5.844, 8.353], [9.672, 3.615, 12.056], [4.175, 7.852, 6.935], [10.364, 5.351, 6.567], [8.543, 8.26, 6.404], [1.026, 4.237, 6.71], [2.606, 5.615, 12.795], [4.439, 9.011, 11.745], [4.233, 2.712, 5.185], [6.68, 1.363, 11.117], [5.255, 3.833, 5.8], [1.729, 2.531, 20.145], [6.803, 0.758, 24.824], [6.681, 2.599, 20.689], [6.806, 4.257, 24.834], [1.552, 0.756, 24.825], [6.952, 9.546, 19.369], [2.847, 9.498, 24.456], [5.305, 7.545, 21.202], [1.87, 3.048, 18.16], [9.573, 2.505, 23.065], [9.258, 2.886, 15.812], [1.574, 1.864, 16.566], [2.11, 7.45, 19.249], [9.245, 7.757, 24.877], [6.851, 6.004, 22.873], [7.782, 3.523, 14.719], [1.596, 9.907, 18.043], [6.848, 9.507, 22.867], [1.451, 5.961, 20.563], [3.504, 1.646, 18.461], [8.284, 7.822, 20.946], [5.302, 1.132, 21.167], [6.852, 2.514, 22.871], [3.634, 4.139, 17.453], [5.388, 3.004, 17.123], [1.6, 6.002, 22.873], [2.85, 2.501, 24.459], [6.804, 7.758, 24.826], [2.832, 0.283, 16.823], [0.136, 4.484, 21.251], [8.099, 9.504, 24.451], [4.32, 9.5, 23.065], [0.186, 0.755, 23.351], [8.1, 2.503, 24.455], [9.696, 9.314, 19.317], [8.1, 6.004, 24.458], [2.849, 5.999, 24.46], [0.185, 7.754, 23.352], [3.993, 7.751, 24.883], [3.414, 1.439, 20.448], [3.998, 4.25, 24.885], [8.335, 3.812, 20.741], [5.434, 7.752, 23.355], [2.762, 10.204, 20.561], [4.322, 6.002, 23.072], [8.712, 5.832, 20.998], [1.552, 7.751, 24.828], [0.189, 4.255, 23.355], [3.456, 5.51, 20.277], [10.029, 2.504, 20.542], [9.244, 0.752, 24.876], [9.571, 9.506, 23.06], [4.117, 5.257, 13.303], [3.992, 0.746, 24.878], [1.602, 2.511, 22.872], [2.497, 9.784, 15.145], [8.19, 1.276, 20.417], [10.434, 0.537, 21.207], [8.633, 9.82, 20.943], [5.439, 4.254, 23.359], [10.238, 2.864, 18.618], [3.159, 6.069, 17.96], [6.563, 1.109, 17.26], [4.325, 2.504, 23.071], [1.598, 9.502, 22.869], [9.248, 4.252, 24.879], [5.434, 0.752, 23.353], [1.535, 5.002, 18.676], [1.247, 9.183, 19.819], [1.555, 4.254, 24.833], [7.228, 8.762, 16.826], [9.572, 6.004, 23.069], [1.992, 7.005, 16.545], [0.503, 8.119, 14.613], [7.116, 5.515, 14.428], [5.83, 3.06, 19.018], [9.584, 6.643, 16.51], [4.961, 6.654, 18.609], [9.251, 4.38, 17.449], [0.612, 2.52, 14.568], [7.058, 5.95, 19.696], [4.331, 1.654, 15.818], [5.376, 5.921, 14.456], [6.272, 9.935, 17.74], [5.295, 6.044, 20.315], [0.37, 0.298, 11.465], [0.359, 0.288, 13.881], [9.632, 6.016, 19.259], [4.647, 6.299, 15.99], [5.571, 4.378, 21.253], [4.531, 9.627, 17.528], [8.465, 7.724, 18.51], [0.647, 6.435, 15.559], [7.122, 3.972, 16.71], [1.498, 5.771, 13.95], [0.451, 7.603, 21.223], [4.847, 1.755, 13.112], [5.571, 7.557, 13.605]]}, "structure_after_r2SCAN": {"cell_angstrom": [10.5, 10.5, 30.0], "elements": "O O Si O O Si O Si Si O O O Si O O O O O O O O O O Si O O O O O Si Si O Si Si O O O O Si O O O O Si Si O Si Si Si O O Si Si O Si O O O Si O O O Si O Si O O Si O O O Si O O Hf O O O Hf O Hf O O O O O O Hf O O Hf O O O O O Hf O Hf O Hf O Hf O Hf Hf O Hf Hf Hf O Hf O O Hf O O Hf O Hf O Hf O O O O O O O O Hf Hf O Hf O O O O Hf O Hf O O O O O O O O O Tb Tb O O W W W Tb O O O O O Tb W O O O O O", "tags": "10111001000001111011110001100110010111100010001010000010110100100001101012122121121112211211112112221122221222212121212211221221111211122221121211111111111111111111111111", "positions_angstrom": [[7.023, 8.147, 11.38], [4.267, 9.809, 8.723], [1.542, 9.349, 14.156], [9.69, 4.15, 13.624], [0.178, 2.236, 12.282], [1.011, 0.326, 6.676], [6.202, 9.382, 6.803], [6.615, 1.18, 12.726], [4.406, 6.244, 7.145], [1.91, 1.123, 5.575], [3.037, 5.492, 7.536], [6.726, 3.792, 5.115], [10.164, 8.204, 6.563], [1.19, 6.409, 9.81], [7.67, 1.888, 13.733], [1.89, 9.153, 12.53], [8.363, 3.422, 11.47], [7.624, 4.59, 7.533], [2.536, 8.628, 10.081], [6.564, 10.096, 13.099], [3.064, 2.994, 14.125], [2.174, 0.602, 10.347], [8.337, 10.475, 7.793], [10.288, 6.881, 9.105], [7.386, 8.302, 8.842], [1.766, 3.878, 9.216], [9.136, 9.682, 10.688], [5.408, 3.419, 7.397], [9.9, 5.67, 8.099], [3.056, 8.482, 11.588], [5.986, 8.747, 12.433], [10.489, 1.35, 7.382], [3.357, 1.663, 6.101], [1.405, 4.905, 10.379], [8.288, 2.269, 6.462], [10.514, 4.622, 11.104], [5.696, 3.751, 14.834], [1.238, 4.466, 16.197], [8.207, 8.428, 10.288], [9.252, 4.658, 5.611], [2.946, 2.609, 7.382], [0.332, 9.541, 5.95], [2.549, 4.62, 11.491], [2.288, 4.052, 7.711], [7.985, 3.82, 6.143], [8.599, 2.178, 9.097], [7.598, 2.609, 10.318], [4.647, 9.438, 7.182], [2.733, 10.062, 9.272], [0.233, 6.815, 5.928], [1.908, 10.267, 7.9], [6.268, 4.406, 8.386], [8.918, 1.454, 7.7], [4.84, 5.424, 5.779], [4.575, 2.57, 14.309], [10.433, 8.205, 8.177], [3.147, 6.993, 12.11], [6.472, 3.659, 9.787], [7.622, 9.087, 7.457], [9.18, 7.11, 10.247], [4.16, 0.255, 6.329], [5.475, 5.844, 8.353], [9.829, 3.597, 12.108], [4.175, 7.852, 6.935], [10.364, 5.351, 6.567], [8.543, 8.26, 6.404], [1.026, 4.237, 6.71], [2.965, 5.537, 12.716], [4.528, 9.109, 11.832], [4.233, 2.712, 5.185], [6.954, 1.355, 11.13], [5.255, 3.833, 5.8], [2.599, 2.476, 19.907], [7.749, 0.712, 24.65], [7.526, 2.476, 20.539], [7.752, 4.211, 24.66], [2.498, 0.71, 24.651], [7.69, 9.447, 19.131], [3.794, 9.452, 24.282], [6.188, 7.47, 21.003], [2.511, 3.005, 17.896], [10.52, 2.46, 22.891], [9.641, 2.861, 15.848], [2.121, 1.681, 16.402], [3.021, 7.417, 19.168], [10.191, 7.712, 24.703], [7.798, 5.958, 22.698], [8.12, 3.496, 14.784], [2.33, 9.771, 17.915], [7.794, 9.461, 22.693], [2.282, 5.932, 20.411], [4.155, 1.563, 18.075], [9.093, 7.735, 20.811], [6.202, 1.021, 21.083], [7.798, 2.468, 22.696], [4.278, 4.081, 17.311], [5.829, 2.773, 17.085], [2.546, 5.956, 22.698], [3.796, 2.455, 24.284], [7.75, 7.713, 24.652], [3.431, 0.135, 16.588], [0.949, 4.395, 21.101], [9.046, 9.458, 24.277], [5.266, 9.454, 22.891], [1.132, 0.709, 23.177], [9.047, 2.458, 24.281], [10.536, 9.228, 19.215], [9.046, 5.958, 24.284], [3.795, 5.953, 24.286], [1.131, 7.708, 23.178], [4.94, 7.706, 24.708], [4.409, 1.508, 20.08], [4.944, 4.204, 24.71], [9.173, 3.721, 20.198], [6.38, 7.706, 23.181], [3.728, 10.269, 20.263], [5.269, 5.956, 22.898], [9.508, 5.759, 20.832], [2.498, 7.705, 24.654], [1.135, 4.209, 23.181], [4.319, 5.411, 20.19], [10.937, 2.419, 20.374], [10.191, 0.706, 24.702], [10.518, 9.46, 22.885], [4.496, 5.178, 13.172], [4.939, 0.7, 24.704], [2.549, 2.465, 22.697], [2.902, 9.626, 14.96], [9.06, 1.17, 20.362], [11.386, 0.451, 21.024], [9.526, 9.721, 20.831], [6.385, 4.208, 23.185], [11.006, 2.733, 18.458], [3.865, 6.056, 17.794], [7.185, 1.006, 17.069], [5.271, 2.458, 22.897], [2.544, 9.456, 22.694], [10.194, 4.207, 24.704], [6.38, 0.706, 23.178], [2.328, 4.962, 18.602], [2.142, 9.19, 19.749], [2.502, 4.208, 24.659], [7.966, 8.692, 16.585], [10.519, 5.958, 22.894], [2.416, 6.857, 16.527], [0.86, 7.951, 14.695], [7.452, 5.515, 14.444], [6.166, 2.647, 19.088], [10.005, 6.356, 16.478], [5.74, 6.556, 18.412], [9.657, 4.236, 17.6], [0.956, 2.403, 14.581], [7.912, 5.892, 19.422], [4.845, 1.574, 15.61], [5.715, 5.876, 14.374], [6.958, 9.803, 17.513], [6.116, 5.979, 20.101], [0.403, 0.2, 11.544], [0.621, 0.164, 13.99], [10.518, 6.039, 19.197], [4.983, 6.281, 15.905], [6.568, 4.34, 21.063], [5.21, 9.497, 17.261], [9.232, 7.688, 18.355], [1.099, 6.213, 15.553], [7.503, 3.842, 16.804], [1.882, 5.595, 13.924], [1.342, 7.613, 21.091], [5.17, 1.87, 12.975], [5.798, 7.549, 13.583]]}, "notes_on_the_results": {"known_limit": "Where our DFT code holds a lanthanide's 4f shell in the core, it uses pslibrary's PAW files with an added f projector. That projector was set by agreement with VASP, so a repeat in VASP isn't wholly independent. "}, "run_times": ["melt and quench of 2 cells with the learned potential PET-MAD, 64 runs (170 atoms): 2,822 to 5,839 s each on 4 vCPUs (AMD EPYC, Intel Xeon).", "r²SCAN relaxation in our DFT code, 128 runs (170 atoms): 163 to 1,241 s each on 16 vCPUs (AMD EPYC, Intel Xeon).", "HSE06 single point in our DFT code, 3 runs (170 atoms): 606 to 1,069 s each on 16 vCPUs (AMD EPYC, Intel Xeon)."]}